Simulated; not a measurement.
{"property": "capture of carriers at a defect's level", "host": "Hf₀.₅Zr₀.₅O₂ in hafnia's polar orthorhombic form, with Hf and Zr in alternate (001) planes", "formula": "HfZrO4", "space_group": "Pc", "defect": "Si on a site of Hf next to an interstitial H", "symbol": "Si_Hf–H_i", "level": "(+1/0)", "method": "Every value is calculated by DFT, and not measured, in our plane-wave PAW DFT code. Each is under its method's name: the screened hybrid HSE06; DD-r²SCAN, which is r²SCAN with a share of 1/ε∞ = 0.205 of unscreened exact exchange; the middle-range hybrid HISS; or plain r²SCAN, whose gap is too narrow. The cell has 144 sites, on r²SCAN's lattice, with one mean-value k-point and smooth cutoffs centred on 510 eV (HSE06 and HISS) and 540 eV (DD-r²SCAN and r²SCAN). Each charge's start came from a search of many sites, shapes and spins in r²SCAN and HSE06, on an earlier build. HSE06 relaxed those starts. To find two states that a downhill path joins, one charge's structure is then given the other charge and relaxed. Each method relaxed both states at those spins, and followed each along the line through the minima, with closed shells kept unpolarised. Lower electronic states were searched for at both minima's structures, and not at the other points. The points take a looser SCF tolerance than the default, which moved a test's energy by under 0.2 meV. Where the carrier leaves its orbital on the defect, the difference of the two curves is extended as a straight line. Levels have Kumagai and Oba's correction (Phys. Rev. B 89, 195205), and count from that method's own band edges. The ions beyond the cell are added, as a second vibration that a point charge displaces, to the relaxation energies, Huang–Rhys factors, light, barriers and cross-sections. Cross-sections follow Alkauskas, Yan and Van de Walle (Phys. Rev. B 90, 075202), on each method's anharmonic curves. All take HSE06's electron–phonon coupling with the bands within 26 meV of the edge, uncorrected for the cell's charge, and a point charge's Sommerfeld factor at HSE06's harmonic mean mass. That analysis is by our own code. There is no spin–orbit coupling, dispersion term, vibrational entropy or narrowing of the gap by vibrations.", "lab_check": {"result": "This kind missed most of the marks that were set before it was compared with measurements. Only its levels passed. The figures are HSE06's, mostly for Si, Ge and GaN, and no gate oxide or silicon nitride was checked.", "levels": "Passed in HSE06 and DD-r²SCAN, and missed in the other two. 55 of 57 were found, and missed by 0.13 eV on average (10% of the gap), and by up to 0.67. DD-r²SCAN's missed by 0.13, HISS's by 0.18 and r²SCAN's by 0.28. Differences within a host missed by 0.14 eV, which is 90% of their mean size, though those over 0.2 eV had the right sign in 93% of pairs. The only three in oxides (Ga₂O₃ and ZnO) were all about 0.4 eV too shallow (34 to 71% of their depth). HSE06's gaps of GaN and AlN are 8% too narrow, and the other hybrids' 5 to 16% too wide. Oxides' gaps may be further off.", "relaxation_energies": "Missed. 20 were too large by 0.17 eV on average (53% of the measured mean), as an offset and not a factor, and the other hybrids' were larger still. In GaN about 0.07 eV of that comes from how the measured ones are defined. Changes within a host were good to 28%, and those over 0.1 eV had the right sign in 96% of pairs. Ten phonon energies were 37% too low, largely as they leave out the ions beyond the cell.", "light": "Missed. All 16 energies were too low, by 0.45 eV on average (17%; DD-r²SCAN's missed by 12% and HISS's by 11%) and by up to 1.3 in ZnO, though changes over 0.2 eV within a host all had the right sign. Ten widths in GaN were within 11% on average, but their order was unreliable.", "cross_sections": "Missed badly. 30 of 44 got a value. The 16 that release under three times their relaxation energy were off by a median factor of 10, and by up to 10⁵. The other 14 were off by a median factor of about 6,000, and by up to 10¹⁰ or more, nearly all too low, as were all 7 at attractive centres.", "barriers": "Missed. The cross-sections' own had a value for only 11, which missed by 0.02 eV on average, or as much as their size. Of the 16 classical barriers on the curves, 8 were under 0.1 eV, and the rest were 0.12 to 2.3 eV. So a high barrier or a small cross-section here doesn't show that the real capture is slow."}, "known_error": "A random sample, of 69 levels of 25 defects, was repeated in HSE06 in a cell about twice as large, at one k-point. In gaps over 2 eV the levels moved by 0.3% of the gap on average, the relaxation energies by 1.5% of their mean and the barriers by 5% of theirs. In narrower gaps those were 1.3%, 7% and 27%, the last mostly in a few cases. Cross-sections typically moved under twofold, but at worst by over 10⁵ (in Ge). By the later, fuller set of those repeats, about one in nine distances between the minima, and one in seven Huang–Rhys factors, moved by 10% or more. Searching 26 crossings in all coordinates changed their barriers by about 20% of their mean, and lowered 5 by over 0.1 eV. In a small cell, VASP's HSE06 repeated 172 sums of the two relaxation energies to 0.3% of their mean in the wider gaps, and to 0.5% in the narrower. In one more it ended in another electronic state, and was 55% higher. A barrier that rests on an extended curve is rough. Searching 61 defects again, with three times the random moves, found a lower state at 7 of their 183 stable charges (4%).", "definitions": "Q is the mass-weighted distance along the straight line from the higher charge's minimum (x = 0) to the lower's (x = 1). A charge's relaxation energy is its energy at the other's structure above its own minimum. Its phonon energy is from the cell's curvature along Q about that minimum, and its Huang–Rhys factor counts the phonons in its relaxation. A barrier on the curves is the least classical energy at which the two states meet, with the carrier at its band's edge. Tunnelling or a crossing off the line can make a real activation energy far lower, and a repulsive centre's field adds to it. Marcus's is (released − λ)²/4λ, for the mean relaxation energy λ, where the two are within twofold. A capture is inverted if it releases more than the final charge's relaxation energy. Light's energies are vertical ones, between the level and that band's edge. They're given where they lie in the gap and both charges keep the carrier on the defect, and don't show that it glows. A width is at half height, for a Gaussian. It takes one vibration along the line for all those in the cell, and so is narrower than they would give wherever soft and stiff ones both take part. A cross-section is for direct capture by many phonons alone, into one final structure, and is the coefficient over √(3kT/m), with the density-of-states mass. It leaves out capture through excited or hydrogen-like states, other vibrations, Auger capture and light, so a real one can be far larger. The carrier is taken to be in its band, though many oxides trap holes by themselves. A host's atom between the sites, with an empty site beside it, has sometimes just swung aside by about 1 Å, with its bonds whole. A small v is a vacancy.", "notes_with_values_in_HSE06_unless_they_name_another_method": ["In this host HSE06 traps a hole with no defect, about 0.35 eV from its band's edge. So a defect binds one only by as much as its level is deeper than that.", "Some of these results are doubtful; see the notes after them."], "band_gap_eV": {"HSE06": 5.62, "DD-r²SCAN": 6.33, "HISS": 6.49, "r²SCAN": 4.47}, "level_above_valence_band_eV": {"HSE06": 4.34, "DD-r²SCAN": 5.07, "HISS": 4.95, "r²SCAN": 3.85}, "distance_between_the_minima_u½Å": {"HSE06": 6.42, "DD-r²SCAN": 6.32, "HISS": 6.55, "r²SCAN": 6.18}, "longest_move_of_an_atom_Å": {"HSE06": 0.71, "DD-r²SCAN": 0.84, "HISS": 0.71, "r²SCAN": 0.81}, "part_of_each_relaxation_energy_from_ions_beyond_the_cell_eV": 0.29, "states": [{"charge": 1, "net_spin_μB": 0, "structure_in_HSE06": "One H lies between the sites, with 1 O at 0.97 Å. One Si lies 0.67 Å from a 7-fold site of Hf, with 5 O at 1.65 to 1.93 Å. Those two atoms are 2.17 Å apart.", "relaxation_energy_eV": {"HSE06": 2.56, "DD-r²SCAN": 3.05, "HISS": 2.74, "r²SCAN": 2.75}, "phonon_energy_meV": {"HSE06": 45, "DD-r²SCAN": 63, "HISS": 47, "r²SCAN": 61}, "Huang_Rhys_factor": {"HSE06": 54.0, "DD-r²SCAN": 47.0, "HISS": 56.0, "r²SCAN": 44.0}}, {"charge": 0, "net_spin_μB": 1, "structure_in_HSE06": "One H lies between the sites, with 1 O at 1.00 Å. One Si lies 0.81 Å from a 7-fold site of Hf, with 3 O at 1.63 to 1.66 Å and 1 H at 1.90 Å. Those two atoms are 1.90 Å apart.", "relaxation_is_a_rough_one_from_an_extended_curve_in": "HSE06, DD-r²SCAN, HISS and r²SCAN", "relaxation_energy_eV": {"HSE06": 2.31, "DD-r²SCAN": 2.39, "HISS": 2.79, "r²SCAN": 2.21}, "phonon_energy_meV": {"HSE06": 30, "DD-r²SCAN": 33, "HISS": 32, "r²SCAN": 32}, "Huang_Rhys_factor": {"HSE06": 70.0, "DD-r²SCAN": 67.0, "HISS": 83.0, "r²SCAN": 64.0}}], "electron_capture": {"reaction": "Si_Hf–H_i(+1) + e⁻ → Si_Hf–H_i(0)", "centre": "attractive", "energy_released_eV": {"HSE06": 1.28, "DD-r²SCAN": 1.26, "HISS": 1.54, "r²SCAN": 0.62}, "barrier_rests_on_an_extended_curve_in": "HSE06, DD-r²SCAN, HISS and r²SCAN", "Marcus's_barrier_eV": {"HSE06": 0.14, "DD-r²SCAN": 0.2, "HISS": 0.14, "r²SCAN": 0.35}, "absorbed_light_that_frees_the_carrier_eV": {"HSE06": 3.84, "DD-r²SCAN": 4.31, "HISS": 4.29, "r²SCAN": 3.37}, "doubts_on_the_cross_section": "An attractive centre often captures much faster through its hydrogen-like states.", "direct_multiphonon_cross_section_at_300_K_cm²": {"HSE06": 6.1e-18, "HISS": 9.8e-19}, "its_range_among_the_hybrids_in_decades": 0.8, "in_HSE06": {"coupling_eV_per_u½Å": 0.008, "coupling_taken_at": "Si_Hf–H_i(0)", "Sommerfeld_factor_at_300_K": 9.2, "coefficient_at_300_K_cm³_per_s": 5.3e-11, "cross_section_cm²": {"150 K": 4.3e-20, "450 K": 5.4e-17}, "its_activation_energy_near_300_K_eV": 0.16}}, "hole_capture": {"reaction": "Si_Hf–H_i(0) + h⁺ → Si_Hf–H_i(+1)", "centre": "neutral", "energy_released_eV": {"HSE06": 4.34, "DD-r²SCAN": 5.07, "HISS": 4.95, "r²SCAN": 3.85}, "barrier_on_the_curves_eV": {"HSE06": "not found, as the level stops moving", "DD-r²SCAN": "not found, as the level stops moving", "HISS": "not found, as the level stops moving", "r²SCAN": "not found, as the level stops moving"}, "Marcus's_barrier_eV": {"HSE06": 0.37, "DD-r²SCAN": 0.51, "HISS": 0.43, "r²SCAN": 0.19}, "emitted_light_eV": {"HSE06": 1.78, "DD-r²SCAN": 2.02, "HISS": 2.21, "r²SCAN": 1.1}, "its_width_at_0_K_eV": {"HSE06": 0.43, "DD-r²SCAN": 0.41, "HISS": 0.43, "r²SCAN": 0.4}, "no_cross_section": "The curves give none."}, "agreement_between_methods": {"the_level_lies": {"in the gap's upper half": "HSE06, DD-r²SCAN, HISS and r²SCAN"}, "the_electron's_capture_is": {"not inverted": "HSE06, DD-r²SCAN, HISS and r²SCAN"}, "the_hole's_capture_is": {"inverted": "HSE06, DD-r²SCAN, HISS and r²SCAN"}, "range_of_λ_among_the_hybrids_as_percent_of_its_mean": 13}, "atoms_in_HSE06": {"orbital_that_takes_the_carrier": "By Löwdin's projections at x = 0.5 and one k-point, which can make like atoms differ, it has 44% on Si1 (mostly p), 8% on O3 (mostly p), 6% on O1 (mostly p) and 6% on O5 (mostly p), and 3% on the half of the atoms that is furthest from the defect.", "bonds_and_near_distances_that_change_most_Å_from_+1_to_0": ["O5–Si1 1.775 → 2.789", "O6–Si1 1.926 → 2.710", "Hf3–O5 2.669 → 2.111", "O3–Hf2 2.509 → 2.212", "Zr2–O6 2.461 → 2.207", "Zr4–O3 2.356 → 2.217"], "columns": "atom | place at x = 0, in Å from the defect's middle | move to x = 1, in Å | moments at x = 0 and 1, in μB | Bader charges likewise", "nearest_atoms": ["H1 | -1.01 -0.25 0.30 | 0.54 -0.46 0.02 | 0.00 0.09 | 0.61 0.50", "Si1 | 1.01 0.25 -0.30 | -0.29 0.43 0.08 | 0.00 0.45 | 3.27 2.58", "O1 | -1.12 -0.99 0.92 | 0.08 -0.15 0.09 | 0.00 0.09 | -1.34 -1.30", "O2 | 2.33 1.00 -0.96 | -0.18 -0.02 0.01 | 0.00 0.04 | -1.53 -1.56", "O3 | -0.26 1.19 -0.92 | -0.10 0.50 0.01 | 0.00 0.07 | -1.55 -1.56", "O4 | 1.00 1.00 1.28 | -0.04 0.05 0.10 | 0.00 0.06 | -1.50 -1.55", "O5 | 1.21 -1.03 -1.52 | 0.41 -0.52 -0.11 | 0.00 0.03 | -1.50 -1.36", "O6 | 1.66 -1.19 0.81 | 0.05 -0.29 0.28 | 0.00 0.03 | -1.46 -1.34", "O7 | -1.46 -1.32 -1.66 | 0.11 0.08 0.05 | 0.00 0.02 | -1.31 -1.33", "O8 | -1.69 1.61 1.59 | 0.00 0.02 -0.04 | 0.00 0.00 | -1.36 -1.36", "Zr1 | -2.66 -0.05 2.32 | 0.07 0.01 -0.03 | 0.00 0.01 | 2.74 2.75", "Hf1 | -2.35 -2.47 -0.28 | 0.07 0.00 0.00 | 0.00 0.01 | 2.78 2.78", "O9 | -3.09 0.92 -0.96 | 0.01 0.02 -0.01 | 0.00 0.00 | -1.38 -1.38", "Zr2 | 0.06 -2.40 2.24 | 0.07 -0.06 0.04 | 0.00 0.01 | 2.76 2.75", "Hf2 | -2.23 2.56 -0.19 | -0.02 0.07 -0.06 | 0.00 0.00 | 2.77 2.78", "Zr3 | 2.76 -0.04 2.27 | -0.03 -0.07 0.00 | 0.00 0.01 | 2.74 2.73", "Hf3 | 3.08 -2.43 -0.23 | -0.07 0.04 -0.05 | 0.00 0.01 | 2.77 2.78", "Zr4 | 0.13 2.57 -2.79 | -0.02 0.09 -0.06 | 0.00 0.01 | 2.75 2.73", "Zr5 | 0.10 2.59 2.28 | -0.06 0.10 0.03 | 0.00 0.01 | 2.75 2.75"]}, "curves_in_HSE06": {"columns": "x | Q in u½Å | the cell's energy in eV above its own minimum, of Si_Hf–H_i(+1) | of Si_Hf–H_i(0). Brackets mark a point that the curve leaves out, as one charge's electrons are changing their state there or before it, and a dash one that wasn't obtained.", "points": ["-0.40 | -2.58 | 2.639 | (3.763)", "-0.31 | -2.02 | 1.436 | (2.569)", "-0.22 | -1.42 | 0.628 | (1.768)", "-0.15 | -0.94 | 0.252 | (1.398)", "0.00 | 0.00 | 0.000 | (1.153)", "0.17 | 1.07 | 0.205 | (1.265)", "0.33 | 2.14 | 0.636 | 1.103", "0.50 | 3.21 | 1.111 | 0.749", "0.67 | 4.28 | 1.541 | 0.387", "0.83 | 5.35 | 1.914 | 0.111", "1.00 | 6.42 | 2.278 | 0.000", "1.19 | 7.66 | 2.805 | 0.191", "1.34 | 8.58 | 3.358 | 0.624", "1.49 | 9.57 | 4.188 | 1.416", "1.65 | 10.59 | 5.348 | 2.609"]}, "host_crystal": {"primitive_cell_Å": ["0.0000 5.0511 0.0000", "-0.0077 0.0000 5.0781", "5.2654 0.0000 -0.0080"], "supercell_matrix": [[-2, 1, -1], [1, -2, -1], [-1, -2, 1]], "nearest_image_Å": 12.5, "means_over_directions_in_r²SCAN": {"optical_permittivity": 4.88, "static_permittivity": 23.6, "mean_longitudinal_optical_phonon_meV": 83}, "masses_of_one_band_and_valley_in_HSE06": {"electron": {"density_of_states": 1.8, "harmonic_mean": 1.8}, "hole": {"density_of_states": 2.5, "harmonic_mean": 1.7}}}, "notes_on_the_results": {"notes_with_values_in_HSE06_unless_they_name_another_method": ["This Si_Hf–H_i(+1) lies 0.52 eV above the lowest that was found at that charge, and so is metastable. The level between the two charges' lowest states is at 4.86 eV from the valence band's edge.", "Si_Hf–H_i(0) is never the lowest charge (a negative U), by at least 1.24 eV: +1 and -1 are equal at 3.62 eV from the valence band's edge.", "In HSE06, DD-r²SCAN, HISS and r²SCAN the level stops moving along the line before it reaches the valence band. An excited state, which an extended curve may follow, or other motions could still take it there, so this doesn't show that holes are captured slowly.", "In HSE06, DD-r²SCAN, HISS and r²SCAN an atom moves by over 0.6 Å, so one straight vibration describes the change only roughly.", "In DD-r²SCAN and r²SCAN an atom ended over 0.25 Å from its start, so the values are for another structure than HSE06's."]}, "run_times": ["HSE06 relaxation and search for lower electronic states in our DFT code, 4 runs (145 atoms): 32 to 65 s each on one H100.", "HSE06 in our DFT code: both charges' relaxations, the points of both curves, and the searches for lower electronic states (145 atoms): 267 s on one H100.", "HSE06 relaxation of the perfect supercell, and band edges in the primitive cell, in our DFT code (144 atoms): 24 s on one H200.", "HSE06 electron–phonon couplings with the band edges in our DFT code (145 atoms): 100 s on one H100.", "DD-r²SCAN in our DFT code: both charges' relaxations, the points of both curves, and the searches for lower electronic states (145 atoms): 379 s on one H100.", "DD-r²SCAN relaxation of the perfect supercell, and band edges in the primitive cell, in our DFT code (144 atoms): 24 s on one H200.", "HISS in our DFT code: both charges' relaxations, the points of both curves, and the searches for lower electronic states (145 atoms): 331 s on one H100.", "HISS relaxation of the perfect supercell, and band edges in the primitive cell, in our DFT code (144 atoms): 34 s on one H200.", "r²SCAN in our DFT code: both charges' relaxations, the points of both curves, and the searches for lower electronic states (145 atoms): 1,094 s on 32 vCPUs (Intel Xeon 6975P-C).", "r²SCAN relaxation of the perfect supercell, and band edges in the primitive cell, in our DFT code (144 atoms): 17 s on 32 vCPUs (AMD EPYC)."]}